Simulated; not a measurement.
{"formula": "Cu2ZnSiS4", "space_group": "Pmn2_1", "property": "relaxed structure and ground state", "method": {"name": "PBE", "program": "VASP 6.6.1", "in_general": "The crystal is relaxed with density functional theory in VASP, a plane-wave PAW code, using PBE, a GGA functional, with spin. DFT starts from a learned potential's guess (PET-MAD or PET-OMat) where that lies near the starting structure, and from the starting structure too where the guess goes far. A few collinear magnetic orders are tried wherever a moment survives, and the relaxation keeps the starting symmetry unless such an order lowers it. All this is at 0 K, for perfectly ordered crystals, without zero-point energy, spin–orbit coupling, a Hubbard U or long-range dispersion forces. VASP gives the energies, forces and stresses, and our own optimiser moves the atoms and the cell, with the stress corrected for the finite cutoff."}, "structure": {"cell": {"a": 7.389, "b": 6.467, "c": 6.165}, "sites": [["Cu", "4b", 0.248, 0.1726, 0], ["Zn", "2a", 0, 0.3492, 0.4909], ["Si", "2a", 0, 0.6704, 0.9898], ["S", "2a", 0, 0.3554, 0.875], ["S", "2a", 0, 0.6815, 0.3409], ["S", "4b", 0.2367, 0.8344, 0.8717]], "relaxed_in": "PBE", "starting_structure": "a measured one from the Crystallography Open Database", "before_relaxation": {"space_group": "Pmn2_1", "cell": {"a": 7.437, "b": 6.4, "c": 6.139}, "sites": [["Cu", "4b", 0.2474, 0.1743, 0], ["Zn", "2a", 0, 0.3475, 0.496], ["Si", "2a", 0, 0.6743, 0.9921], ["S", "2a", 0, 0.3611, 0.874], ["S", "2a", 0, 0.6784, 0.3411], ["S", "4b", 0.2373, 0.8276, 0.8783]]}}, "values": {"volume_Å3_per_atom": 18.41, "density_g_per_cm3": 3.93, "formation_energy_eV_per_atom": -0.555, "band_gap_eV": 1.24, "least_direct_gap_eV": 1.24, "magnetic_order": "none"}, "measured": ["Measured at an unlisted temperature: a = 7.437 Å, b = 6.400 Å and c = 6.139 Å (Rosmus and Aitken, Acta Crystallographica E, 2011; COD 2229829). The relaxed volume is 0.8% larger. In the measured cell, the relaxed fractional coordinates put every atom within 0.06 Å of its measured place."], "notes_on_the_results": {"notes": ["Relaxed Cu₂ZnSiS₄: space group Pmn2_1, 16 atoms in the primitive cell, 18.41 Å³ per atom, 3.93 g/cm³", "Neighbours: Cu has 4 S (1 at 2.29, 2 at 2.31 and 1 at 2.33 Å) [CuS₄ tetrahedron, angles 106 to 113°]. Zn has 4 S (1 at 2.34, 1 at 2.37 and 2 at 2.39 Å) [ZnS₄ tetrahedron]. Si has 4 S (1 at 2.16 and 3 at 2.17 Å) [SiS₄ tetrahedron]. S1 has 1 Si at 2.16 Å, 2 Cu at 2.31 Å and 1 Zn at 2.37 Å. S2 has 1 Si at 2.17 Å, 2 Cu at 2.31 Å and 1 Zn at 2.34 Å. S3 has 1 Si at 2.17 Å, 2 Cu at 2.29 and 2.33 Å and 1 Zn at 2.39 Å. The shortest Cu–Zn distance is 3.61 Å, Cu–Cu 3.67 Å, Cu–Si 3.69 Å and Zn–Si 3.70 Å.", "Formation energy: −0.555 eV per atom, from fcc Cu (space group Fm-3m), hcp Zn (space group P6_3/mmc), Si (space group Fd-3m) and orthorhombic S₈ (space group Fddd).", "Magnetism: no moments survive from a start with parallel spins.", "Band gap (PBE): 1.24 eV, direct, at Γ."]}, "run_times": {"this_calculation": ["VASP, PBE single point, 2 runs (16 atoms): 37 s (72 k-points) and 65 s (3×3×3 k-mesh, spin-polarised, light settings) on 32 vCPUs (AMD EPYC).", "The learned potential PET-OMat, finite-difference Hessian to precondition DFT's relaxation (16 atoms): 9 s on 4 vCPUs (Intel Xeon).", "VASP, PBE relaxation (16 atoms, 3×3×3 k-mesh, 3 steps): 45 s on 32 vCPUs (AMD EPYC).", "VASP, PBE single point with band energies (16 atoms, 36 k-points, bands at 76 k-points): 66 s on 32 vCPUs (AMD EPYC).", "Together these used 1.9 vCPU-hours."]}}